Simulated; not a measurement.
{"formula": "CaFe3Si2O8(OH)", "space_group": "P2_1/c", "property": "band gap", "method": {"name": "HSE06, without phonons or spin–orbit coupling", "program": "dft", "known_error": "In our tests on 44 magnetic insulators of 3d metals, HSE06 missed the measured gap, mostly an edge of absorption, by 0.7 eV on average, and was usually too wide."}, "notes": ["Coordinates of k are in the reciprocal axes of the conventional cell.", "The remaining notes are on the crystal's structure and ground state.", "r²SCAN+U can choose the wrong magnetic order, or give one to a crystal that really has none."], "caution": "The crystal's structure or ground state is in some doubt; see the notes after the results.", "structure": {"cell": {"a": 5.885, "b": 8.797, "c": 13.022, "beta": 90.4}, "sites": [["Ca", "4e", 0.2454, 0.1299, 0.1879], ["Fe", "4e", 0.005, 0.5486, 0.8898], ["Fe", "4e", 0.2486, 0.2415, 0.9421], ["Fe", "4e", 0.4928, 0.5531, 0.8895], ["H", "4e", 0.2585, 0.0671, 0.7732], ["Si", "4e", 0.2485, 0.6308, 0.4592], ["Si", "4e", 0.253, 0.7274, 0.6793], ["O", "4e", 0.0171, 0.7279, 0.4363], ["O", "4e", 0.0204, 0.6722, 0.1713], ["O", "4e", 0.2453, 0.0279, 0.8991], ["O", "4e", 0.2542, 0.6011, 0.5846], ["O", "4e", 0.2582, 0.609, 0.7771], ["O", "4e", 0.26, 0.1103, 0.7033], ["O", "4e", 0.2699, 0.0314, 0.4902], ["O", "4e", 0.4813, 0.6676, 0.1707], ["O", "4e", 0.4812, 0.7257, 0.4338]], "relaxed_in": "r²SCAN+U (U = 2.5 eV on Fe)", "starting_structure": "a measured one from the Crystallography Open Database"}, "values": {"band_gap_eV": 1.67, "gap_type": "direct", "valence_top_at": "zone-boundary point k = (0.5, 0, 0)", "conduction_bottom_at": "zone-boundary point k = (0.5, 0, 0)", "least_direct_gap_eV": 1.67, "sizes_of_the_largest_moments_within_atomic_spheres_μB": {"Fe": 3.98, "O": 0.1}}, "ground_state": {"method": "r²SCAN+U", "program": "dft", "energy_above_hull_meV_per_atom": 0, "band_gap_eV": 1.21, "magnetic_order": "antiferromagnetic"}, "notes_on_the_results": {"notes": ["The valence bands are as high at the zone-boundary point k = (0.5, 0.5, 0), to within 0.01 eV.", "The remaining notes are on the crystal's structure and ground state.", "The lowest calculated mixture of competing phases rests on the fitted energy of Fe, with which that metal's compounds are usually off by 0.1 eV for each of its atoms, and seldom by over 0.3. Alloys and other metal-rich compounds of Fe are left out in r²SCAN+U, and one of them might lower the mixture."]}, "run_times": {"this_property": ["HSE06 single point with band energies, 2 runs (64 atoms, 8 k-points, bands at 5 k-points, spin-polarised): 2.6 to 4.7 min each on 32 vCPUs (Intel Xeon).", "PBEsol+U single point, 2 runs (64 atoms, 4 k-points, spin-polarised): 67 to 79 s each on 4 vCPUs (Intel Xeon).", "PBEsol+U search for the lowest filling of the orbitals (64 atoms, 4 k-points, spin-polarised, light settings): 2.9 min on 16 vCPUs (Intel Xeon).", "Together these used 4.8 vCPU-hours."]}}